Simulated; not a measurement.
{"formula": "CsNpCuPo3", "space_group": "Cmcm", "property": "altermagnetism and spin splitting", "method": {"name": "r²SCAN+rVV10", "program": "dft", "known_error": "Its classing of a given order agreed with a second analysis for all 137 antiferromagnets in our tests, so it is as sure as the calculated order and structure."}, "notes": ["These values belong to the calculated collinear order, which may well not be the real one, and another order would have others.", "The values leave out spin–orbit coupling.", "The remaining notes are on the crystal's structure and ground state.", "Nearly all the compounds of Po from which the hull is built are copies of like elements' compounds, so a missing competing phase is likelier than usual.", "A partly filled 5f shell has several states in r²SCAN, and a calculation can end in one that is up to 0.1 eV per atom above the lowest, with another gap and another ranking of the magnetic orders. In our tests, r²SCAN's volumes for metals with moments on uranium, plutonium or americium ran from 6% too small to 15% too large.", "The moments on neptunium are the spins alone, without the orbital moment, which opposes the spin and is usually as large or larger. The real moments on neptunium, and their order, may be quite different, and in many such metals they vanish.", "DFT can miss strong correlation in the 5f bands of neptunium, so the real states at the Fermi level may be quite different.", "r²SCAN+rVV10 can give a metal moments that are too large, or that the real one lacks, and can choose the wrong order."], "values": {"is_altermagnet": false, "largest_spin_moment_within_a_sphere_μB": 3.58, "best_other_order_less_best_altermagnet_meV_per_magnetic_atom": -11}, "structure": {"cell": {"a": 4.436, "b": 16.849, "c": 11.814}, "sites": [["Cs", "4c", 0, 0.2577, 0.25], ["Np", "4a", 0, 0, 0], ["Cu", "4c", 0, 0.538, 0.25], ["Po", "4c", 0, 0.9426, 0.25], ["Po", "8f", 0, 0.3727, 0.559]], "relaxed_in": "r²SCAN+rVV10", "starting_structure": "a calculated one, made by putting other elements into a structure from the Materials Project or the Crystallography Open Database, with its cell estimated from like compounds, by learned potentials and a fit to DFT's volumes"}, "ground_state": {"method": "r²SCAN+rVV10", "program": "dft", "energy_above_hull_meV_per_atom": 48, "magnetic_order": "antiferromagnetic"}, "notes_on_the_results": {"notes": ["In the calculated order, spins are parallel out to 7.39 Å, and opposed in all of the Np–Np pairs at 8.71 Å and in none at 8.87 Å. The real crystal's pattern can be another.", "It isn't an altermagnet, since a translation takes one spin's atoms to the other's, which makes the two spins' bands the same at every k-point. Of the orders that were searched, the best altermagnet lies 11 meV per Np higher. That compares the best order of each sort on the structure and k-points of the search's rougher runs, and so leaves out what each gains by relaxing.", "The remaining notes are on the crystal's structure and ground state.", "Two compounds that might be among its lowest competing phases, Np₅Po₃ (structure by analogy, space group P6_3/mcm, with 16 atoms in its primitive cell) and Np₂Po₃ (structure by analogy, space group I-42d, with 40 atoms in its primitive cell), went uncalculated, so the energy above the hull may be too low."]}}